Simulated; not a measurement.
{"formula": "Sn2GeSi", "space_group": "I-42d", "property": "dielectric response", "method": {"name": "r²SCAN perturbation theory, at 0 K", "program": "dft", "known_error": "In our tests against measurements, in r²SCAN, electronic permittivities of main-group and closed-shell compounds were typically 4% too high (65 crystals), and static ones under 20 were 4% off (85, mostly measured at room temperature)."}, "notes": ["In our tests on crystals that have gaps under 1.5 eV and no Pb or Bi, the electronic permittivity was up to 40% off.", "The indices and the reflectance, at normal incidence, hold well below the gap and above the vibrations, and the polarisability is by Clausius and Mossotti's relation. A single permittivity is a mean over directions, and the single index and the reflectance follow from the mean electronic permittivity. The principal indices are listed lowest first, and the birefringence is their spread.", "Tensors have x along a and y in the plane of a and b, and a Born tensor is that of the atom at its site's listed position, with a row for each direction of the field.", "The listed frequencies are harmonic, at Γ and transverse, with each degenerate set given once. Stability away from Γ wasn't calculated.", "The static permittivity is for a cell that keeps its shape, so it leaves out any part from a piezoelectric strain.", "The remaining notes are on the crystal's structure and ground state.", "The ground state's two gaps alone don't show whether spin–orbit coupling has inverted the bands.", "With spin–orbit coupling a gap in r²SCAN is usually too narrow, unless the bands are inverted, so it needn't be nearer the real one than the gap without."], "caution": "Some of these results are doubtful; see the notes after them.", "values": {"static_permittivity": 18.2, "electronic_permittivity": 17.8, "ionic_permittivity": 0.36, "refractive_index": 4.22, "principal_refractive_indices": [4.219, 4.219, 4.221], "birefringence": 0.001, "reflectance_below_the_gap": 0.38, "electronic_polarisability_Å3_per_formula_unit": 22.7, "static_permittivity_tensor": [[18.2, 0, 0], [0, 18.2, 0], [0, 0, 18.2]], "electronic_permittivity_tensor": [[17.8, 0, 0], [0, 17.8, 0], [0, 0, 17.8]], "born_charges_e": [{"site": "Sn", "mean": 0.94, "tensor": [[0.94, 0, 0], [0, 0.94, 0.11], [0, 0.19, 0.94]]}, {"site": "Ge", "mean": -0.73, "tensor": [[-0.73, -0.07, 0], [0.07, -0.73, 0], [0, 0, -0.75]]}, {"site": "Si", "mean": -1.15, "tensor": [[-1.16, 0.08, 0], [-0.08, -1.16, 0], [0, 0, -1.13]]}], "infrared_active_frequencies_cm-1": [63, 86, 94, 207, 229, 231, 321, 339, 343], "permittivity_that_each_adds": [0.0, 0.03, 0.02, 0.01, 0.03, 0.04, 0.04, 0.07, 0.12], "other_optical_frequencies_cm-1": [93, 149, 149, 174, 216, 336], "highest_polar_longitudinal_frequency_cm-1": 344}, "structure": {"cell": {"a": 6.071, "c": 12.134}, "sites": [["Sn", "8d", 0.2558, 0.25, 0.125], ["Ge", "4a", 0, 0, 0], ["Si", "4b", 0, 0, 0.5]], "relaxed_in": "r²SCAN", "starting_structure": "a calculated one from the Alexandria database"}, "ground_state": {"method": "r²SCAN", "program": "dft", "energy_above_hull_meV_per_atom": 91, "magnetic_order": "none"}, "notes_on_the_results": {"notes": ["The k-mesh may be coarse for the vibrations. It wasn't refined further, since a small error in their forces would change the static permittivity by under 4%.", "The least direct gap is only 0.31 eV in r²SCAN, whose gaps are usually too narrow, so the electronic permittivity and the figures that grow with it may be too large. In our tests r²SCAN's ε∞ was 7% above measurement in GaAs, but 29% in Cu₂O, whose band edge has d states.", "Of the 0.36 that the ions add to the mean permittivity, 0.12 comes from the vibration at 343 cm⁻¹ (kinetic energy 85% Si and 15% Sn), 0.07 from that at 339 cm⁻¹ (82% Si and 17% Sn) and 0.04 from that at 321 cm⁻¹ (87% Si and 12% Sn). The polar vibrations' mean frequency, weighted by what each adds and taken over inverse squares, is 195 cm⁻¹.", "The lowest optical vibration's kinetic energy is 71% Sn and 24% Ge, and the highest one's 85% Si and 15% Sn.", "Spin–orbit coupling may invert the bands, and these values, which leave it out, could then be far off.", "The remaining notes are on the crystal's structure and ground state.", "In r²SCAN, a gap as narrow as this crystal's is often half the real one, or less."]}, "run_times": {"this_property": ["r²SCAN DFPT Γ-point phonons, permittivity and Born charges with their ground state (8 atoms, 200 k-points, further k-points of its own for the field's response): 2.1 min on 16 vCPUs (AMD EPYC)."]}}